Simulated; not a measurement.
{"formula": "Sr2Nb5O9", "space_group": "P4/mmm", "property": "Raman spectrum", "method": {"name": "harmonic modes at Γ, from force constants by perturbation theory in r²SCAN", "program": "The DFT code, with our own scripts for the modes and their symmetries", "known_error": "In our tests on 8 metals, half of 23 measured Raman lines were met within 2.1%, but three were 13 to 15% off."}, "notes": ["Only a few kinds of bond are examined in naming a mode's motion, so it may also stretch others.", "The lines' areas aren't calculated.", "The k-points can move a metal's low modes far: in our tests a denser mesh raised one by half in one metal, and made a large imaginary one real in another."], "caution": "Some of these results are doubtful; see the notes after them.", "values": {"lines_allowed_by_symmetry": 10, "strongest_line_cm-1": null, "strongest_line_percent_of_area": null, "strongest_line_efficiency_1e-9_per_cm_per_sr": null, "total_efficiency_1e-9_per_cm_per_sr": null, "lines": [{"frequency_cm-1": 67, "symmetry": "Eg", "kinetic_energy_and_motion": "Sr 98%"}, {"frequency_cm-1": 119, "symmetry": "A1g", "kinetic_energy_and_motion": "Sr 99%"}, {"frequency_cm-1": 153, "symmetry": "Eg", "kinetic_energy_and_motion": "Nb 72%, O 27%"}, {"frequency_cm-1": 242, "symmetry": "A1g", "kinetic_energy_and_motion": "Nb 93%"}, {"frequency_cm-1": 272, "symmetry": "Eg", "kinetic_energy_and_motion": "O 95%"}, {"frequency_cm-1": 316, "symmetry": "Eg", "kinetic_energy_and_motion": "O 84%, Nb 16%"}, {"frequency_cm-1": 476, "symmetry": "B1g", "kinetic_energy_and_motion": "O 100%; stretches Nb–O"}, {"frequency_cm-1": 513, "symmetry": "A1g", "kinetic_energy_and_motion": "O 94%; stretches Nb–O"}, {"frequency_cm-1": 539, "symmetry": "Eg", "kinetic_energy_and_motion": "O 94%; stretches Nb–O"}, {"frequency_cm-1": 703, "symmetry": "A1g", "kinetic_energy_and_motion": "O 100%; stretches Nb–O"}], "optical_modes_by_where_symmetry_allows_them": {"Raman": "4A1g + B1g + 5Eg", "infrared": "7A2u + 10Eu", "neither Raman nor infrared": "3B2u"}}, "structure": {"cell": {"a": 4.15, "c": 12.038}, "sites": [["Sr", "2g", 0, 0, 0.1697], ["Nb", "1c", 0.5, 0.5, 0], ["Nb", "2e", 0, 0.5, 0.5], ["Nb", "2h", 0.5, 0.5, 0.3353], ["O", "1b", 0, 0, 0.5], ["O", "2f", 0, 0.5, 0], ["O", "2h", 0.5, 0.5, 0.1612], ["O", "4i", 0, 0.5, 0.3226]], "relaxed_in": "r²SCAN", "starting_structure": "a measured one from the Crystallography Open Database"}, "ground_state": {"method": "r²SCAN", "program": "dft", "energy_above_hull_meV_per_atom": 17, "magnetic_order": "none"}, "notes_on_the_results": {"notes": ["In r²SCAN the crystal has no gap, so any laser would be in resonance.", "Its harmonic spectrum, by frozen waves, has a mode of 32i cm⁻¹ at M, so the crystal may distort at 0 K, and all of this is for the undistorted structure."]}, "run_times": {"this_property": ["r²SCAN DFPT Γ-point phonons with their ground state (16 atoms, 432 k-points): 21 min on 16 vCPUs (AMD EPYC)."]}}